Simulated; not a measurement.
{"formula": "K2PdSe10", "space_group": "Pbam", "property": "formation and cohesive energy", "units": {"formation energy": "eV per atom", "cohesive energy": "eV per atom"}, "notes": ["These energies are for 0 K, without zero-point motion, and without spin–orbit coupling unless their method names it.", "The starting structure is a measured one from the Crystallography Open Database, with 52 atoms in the primitive cell.", "A method without structure_from relaxed the crystal itself. Its time sums all of its runs on this crystal, with any search of magnetic orders. A method with structure_from starts from that ground state, whose runs its time leaves out, and so does one with relaxed_again_from, which then relaxes the crystal by its own method. Runs on elements and free atoms, which many crystals share, are mostly left out too. Machines differ, so like runs' times can differ severalfold. K-points are counted before symmetry."], "caution": "Some of these results are doubtful; see the notes after them.", "calculated": {"the local density approximation": [{"method": "LDA", "program": "our DFT code", "notes": ["Its PAW files were made for PBE, and in tests two programs' LDA formation energies typically differed by 0.01 eV per atom, and by 0.02 in oxides."], "values": {"formation energy": -0.37}, "vCPU_hours": 1.1, "longest_run": "Our DFT code, LDA relaxation (52 atoms, 18 k-points, 10 steps): 86 s on 16 vCPUs (Intel Xeon)"}], "GGAs": [{"method": "AM05", "program": "VASP 6.6.1", "values": {"formation energy": -0.395}}, {"method": "BLYP", "program": "our DFT code", "caution": "Some of these results are doubtful; see the notes after them.", "values": {"formation energy": -0.414}, "vCPU_hours": 2.8, "longest_run": "Our DFT code, BLYP relaxation (52 atoms, 12 k-points, 20 steps): 2.9 min on 16 vCPUs (Intel Xeon)", "notes_on_the_results": {"notes": ["Its formation energy is from bcc K (space group Im-3m), fcc Pd (space group Fm-3m, ferromagnetic in BLYP, unlike the real metal) and trigonal Se (space group P3_121)."]}}, {"method": "PBE", "program": "VASP 6.6.1", "values": {"formation energy": -0.404}, "notes_on_the_results": {"notes": ["Its formation energy is from bcc K (space group Im-3m), fcc Pd (space group Fm-3m, ferromagnetic in PBE, unlike the real metal) and trigonal Se (space group P3_121)."]}}, {"method": "PBE", "program": "our DFT code", "values": {"formation energy": -0.404}, "vCPU_hours": 1.7, "longest_run": "Our DFT code, PBE relaxation (52 atoms, 12 k-points, 11 steps): 87 s on 16 vCPUs (AMD EPYC)"}, {"method": "PBEsol", "program": "our DFT code", "values": {"formation energy": -0.378}, "vCPU_hours": 1.6, "longest_run": "Our DFT code, PBEsol single point with band energies (52 atoms, 16 k-points, bands at 36 k-points): 54 s on 16 vCPUs (AMD EPYC)"}, {"method": "PBEsol", "program": "VASP 6.6.1", "values": {"formation energy": -0.377}, "notes_on_the_results": {"notes": ["Its formation energy is from bcc K (space group Im-3m), fcc Pd (space group Fm-3m, ferromagnetic in PBEsol, unlike the real metal) and trigonal Se (space group P3_121)."]}}, {"method": "revPBE", "program": "our DFT code", "caution": "Some of these results are doubtful; see the notes after them.", "values": {"formation energy": -0.38}, "vCPU_hours": 1.8, "longest_run": "Our DFT code, revPBE relaxation (52 atoms, 12 k-points, 15 steps): 99 s on 16 vCPUs (AMD EPYC)", "notes_on_the_results": {"notes": ["Its formation energy is from bcc K (space group Im-3m), fcc Pd (space group Fm-3m, ferromagnetic in revPBE, unlike the real metal) and trigonal Se (space group P3_121)."]}}, {"method": "RPBE", "program": "our DFT code", "caution": "Some of these results are doubtful; see the notes after them.", "values": {"formation energy": -0.375}, "vCPU_hours": 1.9, "longest_run": "Our DFT code, RPBE relaxation (52 atoms, 12 k-points, 15 steps): 1.9 min on 16 vCPUs (AMD EPYC)", "notes_on_the_results": {"notes": ["Its formation energy is from bcc K (space group Im-3m), fcc Pd (space group Fm-3m, ferromagnetic in RPBE, unlike the real metal) and trigonal Se (space group P3_121)."]}}], "GGAs with dispersion forces": [{"method": "BEEF-vdW", "program": "VASP 6.6.1", "values": {"formation energy": -0.4}, "notes_on_the_results": {"notes": ["Its formation energy is from bcc K (space group Im-3m), fcc Pd (space group Fm-3m, ferromagnetic in BEEF-vdW, unlike the real metal) and trigonal Se (space group P3_121)."]}}, {"method": "optB86b-vdW", "program": "VASP 6.6.1", "values": {"formation energy": -0.379}, "notes_on_the_results": {"notes": ["Its formation energy is from bcc K (space group Im-3m), fcc Pd (space group Fm-3m, ferromagnetic in optB86b-vdW, unlike the real metal) and trigonal Se (space group P3_121)."]}}, {"method": "optB88-vdW", "program": "VASP 6.6.1", "values": {"formation energy": -0.395}, "notes_on_the_results": {"notes": ["Its formation energy is from bcc K (space group Im-3m), fcc Pd (space group Fm-3m, ferromagnetic in optB88-vdW, unlike the real metal) and trigonal Se (space group P3_121)."]}}, {"method": "PBE+D3", "program": "our DFT code", "values": {"formation energy": -0.371}, "vCPU_hours": 1.6, "longest_run": "Our DFT code, PBE+D3 single point with band energies (52 atoms, 16 k-points, bands at 36 k-points): 71 s on 16 vCPUs (AMD EPYC)"}, {"method": "rev-vdW-DF2", "program": "VASP 6.6.1", "values": {"formation energy": -0.373}, "notes_on_the_results": {"notes": ["Its formation energy is from bcc K (space group Im-3m), fcc Pd (space group Fm-3m, ferromagnetic in rev-vdW-DF2, unlike the real metal) and trigonal Se (space group P3_121)."]}}, {"method": "revPBE+D3", "program": "our DFT code", "values": {"formation energy": -0.346}, "vCPU_hours": 1.5, "longest_run": "Our DFT code, revPBE+D3 single point with band energies (52 atoms, 16 k-points, bands at 54 k-points): 69 s on 16 vCPUs (AMD EPYC)"}, {"method": "rVV10", "program": "VASP 6.6.1", "values": {"formation energy": -0.365}, "notes_on_the_results": {"notes": ["Its formation energy is from bcc K (space group Im-3m), fcc Pd (space group Fm-3m, ferromagnetic in rVV10, unlike the real metal) and trigonal Se (space group P3_121)."]}}, {"method": "vdW-DF-cx", "program": "VASP 6.6.1", "values": {"formation energy": -0.368}}, {"method": "vdW-DF2", "program": "VASP 6.6.1", "values": {"formation energy": -0.404}, "notes_on_the_results": {"notes": ["Its formation energy is from bcc K (space group Im-3m), fcc Pd (space group Fm-3m, ferromagnetic in vdW-DF2, unlike the real metal) and trigonal Se (space group P3_121)."]}}, {"method": "vdW-DF3-opt2", "program": "VASP 6.6.1", "values": {"formation energy": -0.369}, "notes_on_the_results": {"notes": ["Its formation energy is from bcc K (space group Im-3m), fcc Pd (space group Fm-3m, ferromagnetic in vdW-DF3-opt2, unlike the real metal) and trigonal Se (space group P3_121)."]}}], "meta-GGAs": [{"method": "LAK", "program": "VASP 6.6.1", "values": {"formation energy": -0.45}, "notes_on_the_results": {"notes": ["Its formation energy is from bcc K (space group Im-3m), fcc Pd (space group Fm-3m, ferromagnetic in LAK, unlike the real metal) and trigonal Se (space group P3_121)."]}}, {"method": "MS2", "program": "VASP 6.6.1", "values": {"formation energy": -0.431}, "notes_on_the_results": {"notes": ["Its formation energy is from bcc K (space group Im-3m), fcc Pd (space group Fm-3m, ferromagnetic in MS2, unlike the real metal) and trigonal Se (space group P3_121)."]}}, {"method": "revTPSS", "program": "VASP 6.6.1", "notes": ["In our tests this functional took one or more elements, which it isn't run on, to energies that seem too low by over 0.1 eV per atom. A compound could do the same."], "values": {"formation energy": -0.407}, "notes_on_the_results": {"notes": ["Its formation energy is from bcc K (space group Im-3m), fcc Pd (space group Fm-3m, ferromagnetic in revTPSS, unlike the real metal) and trigonal Se (space group P3_121)."]}}, {"method": "r²SCAN", "program": "our DFT code", "values": {"formation energy": -0.459, "cohesive energy": 2.85}, "vCPU_hours": 1.5, "longest_run": "Our DFT code, r²SCAN relaxation (52 atoms, 8 k-points, 7 steps): 60 s on 16 vCPUs (AMD EPYC)", "notes_on_the_results": {"notes": ["Its formation energy is from bcc K (space group Im-3m), fcc Pd (space group Fm-3m, ferromagnetic in r²SCAN, unlike the real metal; the moments lower it by about 10 meV per atom) and trigonal Se (space group P3_121)."]}}, {"method": "r²SCAN", "program": "VASP 6.6.1", "values": {"formation energy": -0.459, "cohesive energy": 2.85}, "notes_on_the_results": {"notes": ["Its formation energy is from bcc K (space group Im-3m), fcc Pd (space group Fm-3m, ferromagnetic in r²SCAN, unlike the real metal; the moments lower it by about 10 meV per atom) and trigonal Se (space group P3_121)."]}}, {"method": "r²SCAN+D3", "program": "our DFT code", "values": {"formation energy": -0.45}, "vCPU_hours": 1.2, "longest_run": "Our DFT code, r²SCAN+D3 single point with band energies (52 atoms, 8 k-points, bands at 33 k-points): 68 s on 16 vCPUs (AMD EPYC)", "notes_on_the_results": {"notes": ["Its formation energy is from bcc K (space group Im-3m), fcc Pd (space group Fm-3m, ferromagnetic in r²SCAN+D3, unlike the real metal; the moments lower it by about 10 meV per atom) and trigonal Se (space group P3_121)."]}}, {"method": "r²SCAN+D4", "program": "our DFT code", "values": {"formation energy": -0.448}, "vCPU_hours": 1.2, "longest_run": "Our DFT code, r²SCAN+D4 single point with band energies (52 atoms, 8 k-points, bands at 33 k-points): 55 s on 16 vCPUs (AMD EPYC)", "notes_on_the_results": {"notes": ["Its formation energy is from bcc K (space group Im-3m), fcc Pd (space group Fm-3m, ferromagnetic in r²SCAN+D4, unlike the real metal; the moments lower it by about 10 meV per atom) and trigonal Se (space group P3_121)."]}}, {"method": "r²SCAN+rVV10", "program": "our DFT code", "values": {"formation energy": -0.443, "cohesive energy": 3.01}, "vCPU_hours": 1.5, "longest_run": "Our DFT code, r²SCAN+rVV10 relaxation (52 atoms, 8 k-points, 7 steps): 67 s on 16 vCPUs (AMD EPYC)", "notes_on_the_results": {"notes": ["Its formation energy is from bcc K (space group Im-3m), fcc Pd (space group Fm-3m, ferromagnetic in r²SCAN+rVV10, unlike the real metal; the moments lower it by about 10 meV per atom) and trigonal Se (space group P3_121)."]}}, {"method": "r²SCAN-L", "program": "VASP 6.6.1", "notes": ["In our tests this functional took one or more elements, which it isn't run on, to energies that seem too low by over 0.1 eV per atom. A compound could do the same."], "values": {"formation energy": -0.436}, "notes_on_the_results": {"notes": ["Its formation energy is from bcc K (space group Im-3m), fcc Pd (space group Fm-3m, ferromagnetic in r²SCAN-L, unlike the real metal) and trigonal Se (space group P3_121)."]}}, {"method": "SCAN", "program": "VASP 6.6.1", "values": {"formation energy": -0.456}, "notes_on_the_results": {"notes": ["Its formation energy is from bcc K (space group Im-3m), fcc Pd (space group Fm-3m, ferromagnetic in SCAN, unlike the real metal) and trigonal Se (space group P3_121)."]}}], "hybrid functionals": [{"method": "B3LYP", "program": "our DFT code", "caution": "Some of these results are doubtful; see the notes after them.", "values": {"formation energy": -0.467}, "vCPU_hours": 9.4, "longest_run": "Our DFT code, B3LYP single point with band energies (52 atoms, 4 k-points, bands at 2 k-points): 5.7 min on 32 vCPUs (Intel Xeon)", "notes_on_the_results": {"notes": ["Its formation energy is from bcc K (space group Im-3m), fcc Pd (space group Fm-3m, ferromagnetic in the lowest state that our search found in B3LYP, unlike the real metal) and trigonal Se (space group P3_121)."]}}, {"method": "HSE06", "program": "our DFT code", "values": {"formation energy": -0.457}, "vCPU_hours": 4.7, "longest_run": "Our DFT code, HSE06 relaxation (52 atoms, 4 k-points, 7 steps): 3.9 min on 32 vCPUs (AMD EPYC)", "notes_on_the_results": {"notes": ["Its formation energy is from bcc K (space group Im-3m), fcc Pd (space group Fm-3m, ferromagnetic in the lowest state that our search found in HSE06, unlike the real metal; the moments lower it by about 50 meV per atom) and trigonal Se (space group P3_121)."]}}, {"method": "HSE06+D3", "program": "our DFT code", "values": {"formation energy": -0.447}, "vCPU_hours": 5.3, "longest_run": "Our DFT code, HSE06+D3 relaxation (52 atoms, 4 k-points, 8 steps): 5.1 min on 32 vCPUs (AMD EPYC)", "notes_on_the_results": {"notes": ["Its formation energy is from bcc K (space group Im-3m), fcc Pd (space group Fm-3m, ferromagnetic in the lowest state that our search found in HSE06+D3, unlike the real metal; the moments lower it by about 50 meV per atom) and trigonal Se (space group P3_121)."]}}, {"method": "HSEsol", "program": "our DFT code", "values": {"formation energy": -0.459}, "vCPU_hours": 86, "longest_run": "Our DFT code, HSEsol single point with band energies (52 atoms, 4 k-points, bands at 2 k-points): 99 min on 32 vCPUs (Intel Xeon)", "notes_on_the_results": {"notes": ["Its formation energy is from bcc K (space group Im-3m), fcc Pd (space group Fm-3m, ferromagnetic in the lowest state that our search found in HSEsol, unlike the real metal) and trigonal Se (space group P3_121)."]}}, {"method": "PBE0", "program": "our DFT code", "values": {"formation energy": -0.464}, "vCPU_hours": 5.4, "longest_run": "Our DFT code, PBE0 relaxation (52 atoms, 4 k-points, 7 steps): 5.8 min on 32 vCPUs (AMD EPYC)", "notes_on_the_results": {"notes": ["Its formation energy is from bcc K (space group Im-3m), fcc Pd (space group Fm-3m, ferromagnetic in the lowest state that our search found in PBE0, unlike the real metal) and trigonal Se (space group P3_121)."]}}, {"method": "r²SCAN0", "program": "our DFT code", "values": {"formation energy": -0.501}, "vCPU_hours": 4.2, "longest_run": "Our DFT code, r²SCAN0 relaxation (52 atoms, 4 k-points, 7 steps): 3.4 min on 32 vCPUs (AMD EPYC)", "notes_on_the_results": {"notes": ["Its formation energy is from bcc K (space group Im-3m), fcc Pd (space group Fm-3m, ferromagnetic in the lowest state that our search found in r²SCAN0, unlike the real metal) and trigonal Se (space group P3_121)."]}}, {"method": "r²SCANh", "program": "our DFT code", "values": {"formation energy": -0.477}, "vCPU_hours": 3.1, "longest_run": "Our DFT code, r²SCANh relaxation (52 atoms, 4 k-points, 5 steps): 2.0 min on 32 vCPUs (AMD EPYC)", "notes_on_the_results": {"notes": ["Its formation energy is from bcc K (space group Im-3m), fcc Pd (space group Fm-3m, ferromagnetic in the lowest state that our search found in r²SCANh, unlike the real metal) and trigonal Se (space group P3_121)."]}}]}, "without_a_value": [{"methods": ["HSE06 in VASP"], "why": "It gave no result. The cell is over our size limit for HSE06 in VASP, which counts its volume, electrons and k-points."}, {"methods": ["r²SCAN in ABINIT"], "why": "It gave no result. Our own script stopped ABINIT's run of band energies, because its log had been silent for 30 minutes. But ABINIT logs only the first k-point of such a run, so it was probably still working. That is listed as an error, though the stop was ours."}, {"methods": ["OFR2 in VASP"], "why": "Our set-up doesn't run it."}], "notes_on_the_results": {"notes_on_several_methods": [{"methods": ["BLYP", "revPBE", "RPBE", "B3LYP"], "note": "Its relaxation moved far from the starting structure, so its bonding may differ from the real crystal's."}]}}